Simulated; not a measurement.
{"formula": "Sc3TlC", "space_group": "Pm-3m", "property": "optical response and colour of a metal", "method": {"name": "r²SCAN", "program": "dft", "known_error": "In our tests on 21 metals, its reflectance near 633 nm missed the measured one by 4 percentage points in the median, but by 19 to 28 in copper, TiN and AuAl₂, and in an earlier test by 38 in VN."}, "notes": ["The spectrum is that of independent particles, without local fields or spin–orbit coupling. The free electrons' damping isn't calculated, but taken as 0.1 eV. The transitions between bands are smeared by 0.1 eV, and their lifetimes, which would smooth peaks and dips, are left out.", "A reflectance is a flat surface's at normal incidence, and the colour is that of its mirror reflection in daylight. They and ε are means over polarisations. The film is free-standing and has that mean ε, and the sunlight is AM1.5G. The sphere is far smaller than the wavelength, and a value for a range is a mean over photon energy."], "caution": "Some of these results are doubtful; see the notes after them.", "values": {"unscreened_plasma_energy_of_free_electrons_eV": null, "lowest_plasmon_eV": null, "interband_onset_eV": null, "reflectance_percent": {"450 nm": 51, "550 nm": 47, "633 nm": 48, "650 nm": 47}, "permittivity_at_633_nm": {"ε1": 16, "ε2": 19}, "interband_ε2": {"0.5 eV": 21, "0.75 eV": 17, "1 eV": 14, "1.25 eV": 13, "1.5 eV": 13, "2 eV": 20, "3 eV": 17, "5 eV": 10}, "colour_CIELAB": {"L*": 75, "a*": 1, "b*": -2, "C*": 3}, "sunlight_absorbed_by_an_opaque_piece_percent": 53, "daylight_through_a_10_nm_film_percent": 22, "absorption_of_a_small_sphere_in_water_um2_per_um3": {"400 to 700 nm": 11, "700 to 1350 nm": 3.4}, "mean_interband_ε2_from_800_to_2500_nm": 15}, "structure": {"cell": {"a": 4.536}, "sites": [["Sc", "3c", 0, 0.5, 0.5], ["Tl", "1a", 0, 0, 0], ["C", "1b", 0.5, 0.5, 0.5]], "relaxed_in": "r²SCAN", "starting_structure": "a calculated one from the Materials Project"}, "ground_state": {"method": "r²SCAN", "program": "dft", "energy_above_hull_meV_per_atom": 0, "magnetic_order": "none"}, "notes_on_the_results": {"notes": ["In this method it is a semimetal, whose few free carriers depend on how the Fermi level is smeared. Their plasma energy comes out about 0.6 eV, which is too rough to count as a value, and the plasmon gets none either.", "Up to 8 eV, the mean ε₂ of the transitions between bands has local peaks of 22 at 2.4 eV, 15 at 4.4 eV and 5.2 at 6.2 eV. It is already over 1 at 0.3 eV, the lowest energy that is looked at, so no onset is given.", "The absorption of a small sphere of it in water has no strong, clear peak between 0.5 and 5 eV, but rises to 51 μm² per μm³ by 5 eV. The sphere's plasmon needs ε₁ near −3.5 and a small ε₂.", "The remaining notes are on the crystal's structure and ground state.", "The ground state's bands, in r²SCAN, touch or overlap only slightly, and that functional can close a real gap."]}, "run_times": {"this_property": ["r²SCAN single point with independent-particle optics (5 atoms, 686 k-points, 43 empty bands): 75 s on 4 vCPUs (AMD EPYC)."]}}